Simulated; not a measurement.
{"formula": "KLiNpCl6", "space_group": "P-31c", "property": "relaxed structure and formation energy", "method": {"name": "r²SCAN+rVV10", "program": "dft", "known_error": "On compounds of Pa to Cm in our tests, with or without rVV10, it missed over 50 measured formation enthalpies by 0.07 to 0.08 eV per atom and 147 volumes by 2.2% on average."}, "notes": ["A learned potential took the relaxation's first steps, and DFT finished it. No distortion of lower symmetry was looked for, except any that an order of spins or orbitals brings, so the crystal may be unstable against one.", "The values with spin–orbit coupling rest on a further run, with no atom moved and the spins started along c. All the others leave it out. With Pa to Cm we haven't tested the coupling's effect on the formation energy against measurement, and it can differ much between functionals and between programs.", "The hull is built from a list of measured and predicted phases of these elements, in the same method. Most of those were relaxed by a learned potential and then loosely by DFT, which in a few left the potential's cell as it was.", "In our tests the cohesive energies of Th to Cm missed by up to 1 eV per atom.", "The formation energy is relative to bcc K, bcc Li, α-Np and Cl₂ molecules.", "Our list of phases has no other structure of this formula, so none was compared.", "A partly filled 5f shell has several states in r²SCAN, and a calculation can end in one that is up to 0.1 eV per atom above the lowest, with another gap and another ranking of the magnetic orders.", "The moments on neptunium are the spins alone, without the orbital moment, which opposes the spin and is usually as large or larger. The real moments on neptunium, and their order, may be quite different, or they may vanish.", "Neptunium has no stable isotope, so this crystal is radioactive.", "With spin–orbit coupling a gap in r²SCAN+rVV10 is usually too narrow, so it needn't be nearer the real one than the gap without.", "r²SCAN+rVV10 can choose the wrong magnetic order, or give one to a crystal that really has none."], "caution": "Some of these results are doubtful; see the notes after them.", "structure": {"cell": {"a": 6.684, "c": 13.372}, "sites": [["K", "2b", 0, 0, 0], ["Li", "2c", "1/3", "2/3", 0.25], ["Np", "2d", "2/3", "1/3", 0.25], ["Cl", "12i", -0.0047, 0.364, 0.6393]], "relaxed_in": "r²SCAN+rVV10", "before_relaxation": {"source": "a calculated one from the Alexandria database", "space_group": "P-31c", "cell": {"a": 6.803, "c": 13.974}, "sites": [["K", "2b", 0, 0, 0], ["Li", "2c", "1/3", "2/3", 0.25], ["Np", "2d", "2/3", "1/3", 0.25], ["Cl", "12i", 0.0004, 0.3676, 0.6437]]}}, "values": {"formation_energy_eV_per_atom": -2.232, "energy_above_hull_meV_per_atom": 4, "cohesive_energy_eV_per_atom": 3.94, "band_gap_eV": 1.86, "gap_is_direct": false, "least_direct_gap_eV": 1.89, "density_g_per_cm3": 3.18, "volume_Å3_per_atom": 28.74, "magnetic_order": "ferromagnetic", "kind_of_order_is_decided_in_this_method": false, "net_moment_μB_per_formula_unit": 3.0, "formation_energy_with_spin_orbit_eV_per_atom": -2.23, "band_gap_with_spin_orbit_eV": 1.61, "dimensions_of_bonding": 3, "is_polar": false, "nearest_neighbours_Å": {"Li–Cl": 2.57, "Np–Cl": 2.61, "K–Cl": 3.08}, "neighbours": {"K": "6 Cl at 3.08 Å [KCl₆ octahedron]", "Li": "6 Cl at 2.57 Å [LiCl₆ octahedron, angles 85 to 96°]", "Np": "6 Cl at 2.61 Å [NpCl₆ octahedron, angles 83 to 96°]", "Cl": "1 Li at 2.57 Å, 1 Np at 2.61 Å and 1 K at 3.08 Å"}, "shortest_distances_of_other_pairs_Å": {"Li–Np": 3.86}, "lowest_mixture_of_other_formulas": [{"formula": "K2NpCl6", "space_group": "P2_1/c", "share_of_atoms": 0.5, "formation_energy_eV_per_atom": -2.307, "structure_is_from": "Alexandria"}, {"formula": "Li2NpCl6", "space_group": "P-31m", "share_of_atoms": 0.5, "formation_energy_eV_per_atom": -2.167, "structure_is_by_analogy": true}], "energy_above_that_mixture_meV_per_atom": 4}, "notes_on_the_results": {"notes": ["The lowest orders that were compared lie within 1 meV per magnetic atom of each other, so in this method the crystal would order only below about 10 K, if at all, unless other pairs of spins couple more strongly.", "Through its 6 Cl, Li shares edges with 3 Np. Through its 6 Cl, Np shares edges with 3 Li. That count leaves out K.", "The relaxed crystal is itself among the listed phases, one from Alexandria.", "The magnetic order is undecided, since the lowest states are too close to rank with confidence.", "The band gap is indirect, from Γ to M. Both edges of the gap belong to the majority spin. The least direct gap within one spin lies at M. r²SCAN puts the filled 5f levels of neptunium too high and the empty ones too low, so the real gap may be much wider than r²SCAN's, as it was by 1.5 to 2 eV in our tests of three dioxides."]}, "run_times": {"relaxation_and_ground_state": ["The learned potential PET-OMat, first guess at the structure, which DFT may not use (18 atoms): 13 s on 4 vCPUs (AMD EPYC).", "r²SCAN+rVV10 single point, 5 runs (18 atoms): from 18 s (18 k-points, light settings) to 50 s (32 k-points, spin-polarised) on 4 vCPUs, summing to 3.1 min.", "r²SCAN+rVV10 single point, 6 runs (spin-polarised): from 22 s (36 atoms, 9 k-points, light settings) to 49 s (36 atoms, 16 k-points, light settings) on 16 vCPUs, summing to 3.6 min.", "r²SCAN+rVV10 relaxation (18 atoms, 32 k-points, spin-polarised, 8 steps): 81 s on 16 vCPUs (AMD EPYC).", "r²SCAN+rVV10 single point with band energies, 3 runs (18 atoms, spin-polarised): from 16 s (18 k-points, bands at 13 k-points) to 26 s (108 k-points, bands at 30 k-points) on 16 vCPUs (AMD EPYC), summing to 67 s.", "r²SCAN+rVV10+SOC single point with band energies, 2 runs (18 atoms, 18 k-points): 2.6 min (bands at 13 k-points) and 11 min (with a search for the band edges over many further k-points) on 16 vCPUs (Intel Xeon).", "Together these used 5.6 vCPU-hours."]}}